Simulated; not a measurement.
{"formula": "C4H2N4S4", "space_group": "C2/c", "property": "refractive index and optical absorption", "method": {"name": "r²SCAN+rVV10 by independent particles, moved to HSE06's gap, without excitons, local fields, phonons or spin–orbit coupling", "program": "dft", "known_error": "In our tests on three crystals of molecules or rare-gas atoms the refractive index was 6 to 9% too high, partly because their relaxed cells are denser than the measured ones."}, "notes": ["Local fields, which are strong in a molecule or a molecular ion, would lower the index most along its bonds, and can halve the birefringence.", "The onsets rest on HSE06's gap, which is too narrow in such crystals, and leave out excitons, which lower a real edge and so take back much of that error, or reverse it. In our two tests, that gap lay 0.3 and 0.4 eV above the measured edge of absorption.", "Coordinates of k are in the reciprocal axes of the conventional cell.", "The remaining notes are on the crystal's structure and ground state.", "In a crystal of molecules, the gap in r²SCAN+rVV10 was typically 35 to 45% narrower than by G₀W₀ in our tests."], "structure": {"cell": {"a": 9.534, "b": 4.785, "c": 17.586, "beta": 100.13}, "sites": [["C", "8f", 0.0366, 0.0658, 0.1517], ["C", "8f", 0.062, 0.2815, 0.9364], ["H", "8f", 0.1238, 0.4394, 0.9717], ["N", "8f", 0.0705, 0.2283, 0.5597], ["N", "8f", 0.1285, 0.0283, 0.611], ["S", "8f", 0.085, 0.3272, 0.2221], ["S", "8f", 0.1299, 0.0854, 0.8697]], "relaxed_in": "r²SCAN+rVV10", "starting_structure": "a measured one from the Crystallography Open Database"}, "values": {"refractive_index_at_long_wavelengths": 1.98, "electronic_permittivity": 3.94, "refractive_index_at_589_nm": 2.04, "refractive_index_at_589_nm_by_polarisation": {"along b": 1.94, "at 40° from c": 1.95, "at 30° from a": 2.23}, "birefringence_at_long_wavelengths": 0.267, "birefringence_at_589_nm": 0.287, "abbe_number": 24, "onset_of_direct_absorption_at_1_per_μm_eV": 4.35, "onset_above_band_gap_eV": 0.02, "onset_of_direct_absorption_at_10_per_μm_eV": 4.73, "direct_absorption_at_589_nm_per_μm": 0, "efficiency_of_an_ideal_solar_cell_0.5_μm_thick_by_direct_absorption_percent": 0.0}, "ground_state": {"method": "r²SCAN+rVV10", "program": "dft", "energy_above_hull_meV_per_atom": 359, "magnetic_order": "none"}, "notes_on_the_results": {"notes": ["Every transition is moved up by 0.90 eV, which makes the least direct gap 4.35 eV, as in HSE06. That is also its band gap, to within 0.02 eV.", "The transition across r²SCAN+rVV10's least direct gap, at the zone-boundary point k = (0.5, 0.5, −0.5), is weak: its Kane energy 2|p|²/m is 0.44 eV, as a mean over polarisations. That is summed over the 2 transitions within about 0.03 eV of the lowest. The first transition at that point whose mean Kane energy is 1 eV or more lies 1.08 eV higher.", "Some polarisation reaches 1 per μm at 4.35 eV, and at 4.54 eV all of them do, a spread of 0.19 eV. The first polarisation lies at 46° from a and the last at 39° from c, 87° apart.", "Up to 11 eV, the mean ε₂, smoothed by 0.1 eV, has peaks of 3.0 at 5.3 eV, 6.1 at 7.0 eV and 3.3 at 9.3 eV.", "The remaining notes are on the crystal's structure and ground state.", "Its volume ends 6% smaller than in the measured structure from which it began. The calculation leaves out thermal and zero-point expansion."]}, "run_times": {"this_property": ["HSE06 single point with band energies (28 atoms, 15 k-points, bands at 6 k-points): 24 s on 16 vCPUs (AMD EPYC).", "r²SCAN+rVV10 single point with independent-particle optics (28 atoms, 48 k-points, 24-point k-mesh for the optics, 147 bands, k·p interpolation between the k-points): 25 s on 16 vCPUs (AMD EPYC).", "r²SCAN+rVV10 single point with independent-particle optics (28 atoms, 48 k-points, 1 k-point for the optics, 45 empty bands): 16 s on 16 vCPUs (AMD EPYC).", "Together these used 17 vCPU-minutes."]}}